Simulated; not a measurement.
{"formula": "Ti3GaC", "space_group": "Cmmm", "property": "Bader charges", "method": {"name": "r²SCAN, with Bader's analysis of the density", "program": "our DFT code", "known_error": "In our tests on over 100 crystals, our DFT code's and VASP's mean charges of an element differed by 0.01 e in the median, and by about 0.3 e at most, in perchlorates, where our DFT code's match a calculation with all the electrons."}, "notes": ["Sites are numbered by element in the order of the structure's list, and are given only where an element's atoms differ by 0.05 e or more.", "A Bader charge is not an oxidation state: in a salt it's usually smaller, and in an alloy it also counts how the atoms share the space.", "Our own script averages the atoms' charges, and gives any maximum of the density on a bond between two like atoms of a non-metal or metalloid to those atoms.", "Electrons between the atoms, as in an electride, count as an atom's unless the density has a maximum there.", "The remaining notes are on the crystal's structure and ground state.", "r²SCAN can give a metal moments that are too large, or that the real one lacks, and can choose the wrong order."], "caution": "The crystal's structure or ground state is in some doubt; see the notes after the results.", "structure": {"cell": {"a": 5.76, "b": 12.153, "c": 4.104}, "sites": [["Ti", "4e", 0.25, 0.25, 0], ["Ti", "4g", 0.25, 0, 0], ["Ti", "4j", 0, 0.1265, 0.5], ["Ga", "4j", 0, 0.3671, 0.5], ["C", "4i", 0, 0.1254, 0]], "relaxed_in": "r²SCAN", "starting_structure": "a calculated one from the Alexandria database"}, "values": {"mean_charges_e": {"Ti": 1.24, "Ga": -1.45, "C": -2.27}, "charges_of_unlike_sites_e": {"Ti1": 1.33, "Ti2": 1.24, "Ti3": 1.14}, "mean_basin_volumes_Å3": {"Ti": 11.4, "Ga": 24.4, "C": 13.3}}, "ground_state": {"method": "r²SCAN", "program": "our DFT code", "energy_above_hull_meV_per_atom": 83, "magnetic_order": "antiferromagnetic"}, "notes_on_the_results": {"notes": ["The remaining notes are on the crystal's structure and ground state.", "The crystal lies 83 meV per atom above another structure of this formula, one from OQMD in space group Cmcm."]}, "run_times": {"this_property": ["Our DFT code, r²SCAN single point with Bader charges (20 atoms, 288 k-points, spin-polarised): 69 s on 16 vCPUs (AMD EPYC)."]}}